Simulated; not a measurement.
{"formula": "Rb4CdBr6", "space_group": "R-3c", "property": "band gap", "method": {"name": "HSE06, without phonons or spin–orbit coupling, but for the values that name the coupling", "program": "dft", "known_error": "In our tests on ten ionic halides to which it gave 4 to 6 eV, HSE06 was 1.1 to 2.6 eV narrower than the measured band gap."}, "notes": ["Coordinates of k are in the reciprocal axes of the conventional cell."], "structure": {"cell": {"a": 12.919, "c": 16.189}, "sites": [["Rb", "6a", 0, 0, 0.25], ["Rb", "18e", 0.3773, 0, 0.25], ["Cd", "6b", 0, 0, 0], ["Br", "36f", 0.0304, 0.1908, 0.4]], "relaxed_in": "r²SCAN+rVV10", "starting_structure": "a measured one from the Crystallography Open Database"}, "values": {"band_gap_eV": 4.5, "gap_type": "indirect", "valence_top_at": "zone-boundary point k = (0, 0.5, 1)", "conduction_bottom_at": "Γ", "least_direct_gap_eV": 4.57, "least_direct_gap_at": "Γ", "band_gap_with_spin_orbit_eV": 4.42}, "ground_state": {"method": "r²SCAN+rVV10", "program": "dft", "energy_above_hull_meV_per_atom": 0, "band_gap_eV": 3.85, "magnetic_order": "none"}, "notes_on_the_results": {"notes": ["The gap with spin–orbit coupling is HSE06's, less the 0.08 eV that the coupling takes from the gap in r²SCAN on this structure."]}, "run_times": {"this_property": ["HSE06 single point (22 atoms, 2×2×2 k-mesh): 16 s on 16 vCPUs (AMD EPYC).", "r²SCAN single point, 2 runs (22 atoms): 21 s (3×3×3 k-mesh) and 25 s (54 k-points) on 4 vCPUs (AMD EPYC).", "r²SCAN single point with band energies, 2 runs (22 atoms, 3×3×3 k-mesh): 8 s (bands at 8 k-points) and 15 s (bands at 25 k-points) on 16 vCPUs (AMD EPYC).", "r²SCAN+SOC single point with band energies (22 atoms, 3×3×3 k-mesh, with a search for the band edges over many further k-points): 22 s on 16 vCPUs (AMD EPYC).", "Together these used 19 vCPU-minutes.", "Of these, the runs added for a study of the band edges with spin–orbit coupling (methods run: r²SCAN, r²SCAN+SOC) used 15 vCPU-minutes.", "A calculation may also rest on runs that weren't added for it."]}}